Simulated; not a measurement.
{"material": "amorphous SiO₂/largely crystalline HfO₂ with an oxide layer of 75% Tc and 25% Ge", "family": "dipole layers between amorphous silica and largely crystalline hafnia", "design": {"dopant": "Ge", "codopant": "Tc", "share": 75}, "added_cations_1e14_per_cm2": {"Ge": 1.81, "Tc": 5.44}, "method": "Learned potentials made this structure. NEP89 quenched the two films, and PET-MAD relaxed them, and then, with every mass set to 25 u, melted the middle of the stack at 5000 K, held it at 3200 K for 4.5 ps, cooled it to 1400 K in 9 ps and then to 100 K, and relaxed it. r²SCAN at 500 eV (PAW, Γ point, dipole correction) then relaxed it for up to 12 steps, towards 0.12 eV/Å. Atoms tagged 0 stayed where the potentials put them, and those tagged 2 moved as one body. The undoped stacks' and crystalline oxides' values were calculated beforehand in the DFT code, with the same PAW files. A threshold shift is the vacuum step of a blank, which is the same stack with a layer of HfO₂, less this stack's. In trials with Tc alone, no chain of bonds joined the silica to the hafnia in 8 of 11 cells. The shift of such a cell is that of two separate faces with the oxide between them, and not of a bonded gate stack.", "check_against_measurements": "This method missed its check: for six elements, differences between mean shifts were 0.32 V off, where 0.25 was allowed and predicting no change gives 0.44. That supports a large change's direction, and not its size. The other quantities are unchecked. No measured shift was compared for Ge. No measured shift was compared for Tc.", "limits": "There is no silicon channel, gate metal or fixed charge, and the layer was put at the interface by hand. The potentials have no explicit long-range electrostatics. PET-MAD's energies favour large dipoles more than r²SCAN's do, so it probably exaggerates differences between layers. The slab's free faces can set its gap. The melt's height is fixed by an assumed volume for each oxide, which the added thickness mostly repeats.", "note": "This is one small glass. Its step scatters from glass to glass by 0.6 to 1.2 V, depending on the layer, so only the mean of many is a prediction. A state's shares are as the DFT code divides it among the atoms, and another division would give other shares.", "zero_of_the_shifts": "The blank only adds HfO₂ to HfO₂, which should shift nothing, yet its vacuum step lies 0.26 ± 0.05 V from that of the stack with no layer, for an unknown cause. So the zero of these shifts is unsure by about that much, and those from the blank were mostly more negative than the measured ones.", "r2SCAN": {"vacuum_step_hafnia_less_silica_eV": 0.924, "slab_gap_eV": 0.535, "highest_filled_state_shares": {"O": 0.94, "Si": 0.0, "Hf": 0.06, "Ge": 0.0, "Tc": 0.0}, "lowest_empty_state_shares": {"O": 0.48, "Si": 0.0, "Hf": 0.02, "Ge": 0.02, "Tc": 0.48}, "threshold_shift_V": -1.378, "largest_force_left_eV_per_angstrom": 0.392, "dopants": {"Ge": {"effective_coordination_number": 4.33, "oxygen_bond_angstrom": 1.779, "share_of_its_oxygens_on_Si": 0.11, "share_of_its_oxygens_on_Hf": 0.44}, "Tc": {"effective_coordination_number": 3.96, "oxygen_bond_angstrom": 1.721, "share_of_its_oxygens_on_Si": 0.04, "share_of_its_oxygens_on_Hf": 0.32}}, "Si_O_Si_bridges": 47, "oxygens_on_one_Si": 2, "O_O_bonds": 0}, "structure_from_the_learned_potentials": {"cell_angstrom": [10.5, 10.5, 32.0], "elements": "O O Si Si Si O O O Si O O Si O O Si O Si O Si Si O O O O O Si O Si O O O O Si O Si Si O O Si O O O O Si O O O O O O Si O O Si O O O O O O Si O Si O Si Si O O O Si Si O O O O O O O Hf O O Hf O Hf O Hf Hf O Hf O Hf Hf O O Hf O O O Hf O O O O O O Hf O O Hf O O Hf O O Hf O Hf O Hf O Hf Hf Hf O Hf O Hf O O O Hf O O O O O O O O O Hf O O Hf O O O O O O Ge Tc O O O O O O Tc Tc Tc O O O Tc O O O Ge O O O O O O O Tc", "tags": "111000111001100110111010000111100000001000100111101011110011111010111000221111211121221112211211222122211221112111112111122122111212121122111112111111111111111111111111111111111", "positions_angstrom": [[4.182, 9.232, 10.46], [9.638, 0.715, 10.709], [0.96, 6.502, 11.048], [5.177, 0.056, 6.973], [10.236, 8.836, 7.358], [8.065, 0.122, 8.672], [3.057, 3.274, 12.287], [1.856, 10.335, 10.67], [6.479, 1.068, 12.451], [1.141, 4.42, 7.752], [4.697, 5.555, 5.792], [1.514, 3.365, 11.669], [8.902, 1.172, 18.691], [2.021, 5.082, 5.387], [1.091, 3.98, 6.186], [2.012, 7.717, 11.457], [4.848, 9.082, 13.384], [6.965, 6.523, 6.935], [9.051, 10.0, 9.798], [4.819, 4.845, 9.577], [1.092, 6.385, 9.443], [5.476, 10.496, 8.536], [8.174, 6.751, 9.356], [4.266, 1.364, 6.573], [8.49, 2.088, 6.943], [3.159, 6.142, 5.918], [2.283, 10.496, 5.602], [4.963, 0.116, 10.026], [1.215, 4.979, 11.623], [1.569, 2.527, 10.257], [5.223, 6.227, 10.346], [9.384, 10.019, 6.562], [2.674, 8.983, 6.116], [4.204, 9.258, 6.693], [2.622, 1.268, 6.586], [8.585, 3.684, 6.599], [8.774, 4.814, 7.779], [2.877, 6.382, 7.505], [2.298, 1.163, 9.769], [6.706, 0.15, 6.366], [2.934, 7.616, 5.234], [1.292, 8.655, 6.947], [4.829, 8.61, 14.978], [8.154, 0.487, 7.094], [1.854, 2.555, 6.007], [8.339, 8.908, 10.787], [3.202, 4.756, 9.459], [5.948, 10.287, 13.345], [5.185, 3.612, 10.553], [9.471, 7.399, 7.166], [4.683, 3.55, 12.107], [7.084, 4.106, 6.008], [7.372, 6.564, 11.828], [9.648, 1.3, 12.224], [6.226, 0.54, 10.938], [1.888, 3.602, 14.891], [10.009, 3.853, 5.753], [5.543, 4.683, 8.156], [3.362, 9.522, 12.86], [9.945, 6.919, 11.414], [8.461, 7.276, 10.852], [7.376, 6.755, 21.308], [2.79, 9.158, 11.344], [2.164, 1.002, 8.145], [5.752, 6.365, 11.888], [2.068, 5.464, 8.568], [0.195, 2.59, 12.372], [3.872, 1.308, 10.115], [5.544, 2.355, 12.788], [8.352, 6.4, 7.798], [6.032, 5.204, 6.682], [10.206, 9.215, 8.939], [9.302, 3.308, 25.122], [1.797, 10.169, 24.503], [1.988, 1.696, 22.948], [7.79, 2.878, 16.86], [9.954, 3.26, 21.072], [2.588, 2.572, 17.367], [3.239, 8.569, 24.951], [6.039, 0.022, 17.908], [5.87, 7.148, 17.37], [8.867, 8.441, 21.376], [9.881, 8.653, 26.766], [5.959, 3.724, 23.96], [1.827, 1.574, 26.428], [3.008, 1.533, 24.765], [6.284, 6.729, 19.574], [4.996, 5.741, 23.918], [3.411, 5.206, 20.904], [4.056, 3.351, 24.917], [8.614, 1.39, 24.917], [0.559, 0.016, 22.815], [2.14, 10.204, 21.397], [6.738, 4.725, 25.662], [5.911, 10.469, 23.817], [0.621, 10.101, 17.334], [9.693, 7.003, 24.88], [7.14, 7.716, 26.693], [5.864, 6.589, 25.741], [2.225, 6.911, 20.902], [9.808, 10.144, 24.626], [1.432, 3.525, 24.628], [1.908, 8.621, 26.581], [6.624, 2.107, 24.908], [5.227, 7.723, 12.596], [0.554, 6.895, 26.341], [1.651, 6.785, 24.643], [2.165, 3.254, 20.955], [6.04, 7.333, 22.804], [4.602, 2.328, 19.854], [1.82, 5.0, 26.651], [3.395, 1.476, 21.322], [2.668, 4.89, 19.079], [7.608, 8.462, 15.658], [8.536, 1.746, 21.474], [5.014, 8.379, 19.417], [8.647, 5.213, 24.882], [5.283, 9.167, 22.145], [0.795, 3.474, 22.648], [6.382, 6.189, 14.863], [1.025, 6.774, 22.589], [2.951, 5.146, 24.942], [0.439, 3.357, 26.322], [2.901, 8.144, 23.021], [8.31, 8.512, 25.288], [9.823, 1.392, 26.61], [3.537, 8.587, 21.106], [10.326, 5.151, 23.155], [0.082, 8.564, 22.598], [7.307, 10.306, 25.286], [1.404, 3.477, 19.019], [9.844, 5.183, 26.662], [7.724, 8.809, 22.986], [5.324, 8.361, 24.504], [7.685, 4.306, 23.218], [9.931, 6.682, 21.086], [3.869, 6.736, 26.003], [4.235, 10.493, 25.189], [9.952, 1.797, 23.15], [7.364, 6.813, 24.322], [9.019, 5.057, 20.301], [4.523, 1.288, 22.93], [7.431, 1.1, 22.909], [0.615, 10.242, 26.216], [1.34, 1.22, 19.391], [9.143, 0.607, 15.764], [1.512, 0.772, 15.22], [4.751, 6.762, 21.269], [2.558, 9.065, 18.953], [0.041, 2.697, 17.121], [5.751, 3.491, 20.391], [0.004, 7.14, 16.078], [5.159, 5.034, 12.665], [8.054, 1.499, 12.641], [4.32, 10.451, 20.211], [10.38, 4.654, 18.948], [6.887, 0.714, 20.404], [0.183, 8.657, 15.0], [1.129, 10.0, 18.954], [9.059, 1.831, 17.136], [2.489, 2.248, 15.666], [10.217, 0.134, 13.212], [4.969, 3.88, 21.949], [7.408, 8.809, 19.739], [5.991, 10.02, 19.501], [7.486, 3.344, 20.424], [9.801, 7.529, 17.548], [4.041, 1.964, 15.121], [0.017, 10.376, 14.89], [9.541, 5.995, 15.312], [2.405, 5.051, 22.768], [1.53, 6.489, 16.356], [7.865, 5.798, 18.911], [5.268, 4.979, 19.571], [9.497, 0.004, 21.353], [10.446, 9.027, 19.689], [6.176, 7.591, 15.743]]}, "structure_after_r2SCAN": {"cell_angstrom": [10.5, 10.5, 32.0], "elements": "O O Si Si Si O O O Si O O Si O O Si O Si O Si Si O O O O O Si O Si O O O O Si O Si Si O O Si O O O O Si O O O O O O Si O O Si O O O O O O Si O Si O Si Si O O O Si Si O O O O O O O Hf O O Hf O Hf O Hf Hf O Hf O Hf Hf O O Hf O O O Hf O O O O O O Hf O O Hf O O Hf O O Hf O Hf O Hf O Hf Hf Hf O Hf O Hf O O O Hf O O O O O O O O O Hf O O Hf O O O O O O Ge Tc O O O O O O Tc Tc Tc O O O Tc O O O Ge O O O O O O O Tc", "tags": "111000111001100110111010000111100000001000100111101011110011111010111000221111211121221112211211222122211221112111112111122122111212121122111112111111111111111111111111111111111", "positions_angstrom": [[4.159, 9.245, 10.434], [9.649, 0.714, 10.717], [0.952, 6.539, 11.031], [5.177, 0.056, 6.973], [10.236, 8.836, 7.358], [8.065, 0.122, 8.672], [3.029, 3.317, 12.32], [1.848, 10.37, 10.662], [6.462, 1.094, 12.436], [1.141, 4.42, 7.752], [4.697, 5.555, 5.792], [1.5, 3.411, 11.659], [7.876, 1.119, 18.072], [2.021, 5.082, 5.387], [1.091, 3.98, 6.186], [1.994, 7.756, 11.444], [4.842, 9.112, 13.377], [6.965, 6.523, 6.935], [9.058, 10.011, 9.802], [4.819, 4.849, 9.586], [1.096, 6.4, 9.427], [5.476, 10.496, 8.536], [8.158, 6.752, 9.352], [4.266, 1.364, 6.573], [8.49, 2.088, 6.943], [3.159, 6.142, 5.918], [2.283, 10.496, 5.602], [4.947, 0.127, 10.019], [1.233, 5.028, 11.605], [1.587, 2.565, 10.249], [5.212, 6.232, 10.357], [9.384, 10.019, 6.562], [2.674, 8.983, 6.116], [4.204, 9.258, 6.693], [2.622, 1.268, 6.586], [8.585, 3.684, 6.599], [8.774, 4.814, 7.779], [2.877, 6.382, 7.505], [2.296, 1.192, 9.768], [6.706, 0.15, 6.366], [2.934, 7.616, 5.234], [1.292, 8.655, 6.947], [4.778, 8.712, 14.982], [8.154, 0.487, 7.094], [1.854, 2.555, 6.007], [8.324, 8.922, 10.773], [3.203, 4.758, 9.452], [5.966, 10.295, 13.325], [5.166, 3.625, 10.578], [9.471, 7.399, 7.166], [4.66, 3.57, 12.135], [7.084, 4.106, 6.008], [7.358, 6.594, 11.828], [9.632, 1.358, 12.217], [6.201, 0.558, 10.928], [1.295, 3.88, 15.008], [10.009, 3.853, 5.753], [5.543, 4.683, 8.156], [3.368, 9.56, 12.834], [9.933, 6.936, 11.387], [8.446, 7.293, 10.846], [6.574, 6.898, 21.48], [2.777, 9.191, 11.336], [2.164, 1.002, 8.145], [5.742, 6.381, 11.903], [2.068, 5.464, 8.568], [0.151, 2.678, 12.309], [3.871, 1.329, 10.1], [5.486, 2.345, 12.807], [8.352, 6.4, 7.798], [6.032, 5.204, 6.682], [10.206, 9.215, 8.939], [8.485, 3.496, 25.229], [0.98, 10.357, 24.61], [1.188, 1.897, 23.077], [7.058, 3.032, 16.305], [9.224, 3.401, 21.057], [1.723, 2.828, 17.537], [2.422, 8.757, 25.058], [5.194, 0.035, 17.953], [5.389, 7.382, 17.5], [8.026, 8.666, 21.528], [9.064, 8.84, 26.873], [5.14, 3.9, 24.086], [1.01, 1.762, 26.535], [2.191, 1.72, 24.872], [5.479, 6.929, 19.751], [4.169, 5.932, 24.029], [2.58, 5.401, 20.982], [3.239, 3.539, 25.024], [7.797, 1.578, 25.024], [-0.226, 0.215, 22.908], [1.381, 10.445, 21.524], [5.921, 4.913, 25.769], [5.101, 10.652, 23.95], [-0.216, 10.402, 16.993], [8.876, 7.19, 24.988], [6.323, 7.904, 26.8], [5.047, 6.777, 25.848], [1.423, 7.136, 20.977], [8.99, 10.332, 24.733], [0.615, 3.712, 24.735], [1.091, 8.808, 26.688], [5.817, 2.274, 24.993], [5.209, 7.73, 12.622], [-0.263, 7.083, 26.448], [0.834, 6.972, 24.75], [1.35, 3.372, 21.064], [5.19, 7.503, 22.935], [3.824, 2.503, 19.985], [1.003, 5.188, 26.758], [2.629, 1.689, 21.472], [1.756, 5.027, 19.207], [7.416, 8.752, 16.151], [7.721, 1.934, 21.594], [4.131, 8.519, 19.46], [7.83, 5.4, 24.99], [4.481, 9.359, 22.209], [-0.001, 3.653, 22.748], [6.438, 6.424, 15.142], [0.213, 6.99, 22.67], [2.134, 5.333, 25.049], [-0.378, 3.545, 26.429], [2.098, 8.339, 23.119], [7.493, 8.7, 25.395], [9.006, 1.58, 26.717], [2.718, 8.799, 21.215], [9.483, 5.338, 23.143], [-0.716, 8.787, 22.707], [6.49, 10.494, 25.393], [0.375, 3.708, 19.232], [9.026, 5.371, 26.77], [6.896, 9.006, 23.121], [4.507, 8.548, 24.611], [6.877, 4.454, 23.306], [9.126, 6.976, 21.185], [3.052, 6.924, 26.11], [3.418, 10.681, 25.296], [9.134, 1.996, 23.216], [6.541, 6.991, 24.428], [8.167, 5.295, 20.579], [3.738, 1.498, 23.071], [6.606, 1.235, 22.966], [-0.202, 10.43, 26.323], [0.187, 1.311, 19.334], [8.867, 1.117, 15.33], [1.4, 1.05, 15.272], [3.935, 6.941, 21.39], [1.567, 9.382, 18.942], [-0.859, 3.072, 17.305], [4.935, 3.697, 20.516], [0.186, 7.255, 15.753], [5.163, 5.051, 12.683], [8.023, 1.563, 12.562], [3.518, 10.659, 20.257], [9.516, 5.032, 19.166], [6.139, 0.893, 20.322], [0.182, 8.894, 14.905], [0.107, 10.194, 18.715], [8.345, 2.082, 16.782], [2.041, 2.648, 15.86], [10.229, 0.283, 13.268], [4.127, 4.063, 22.067], [6.541, 8.929, 19.89], [5.142, 10.163, 19.584], [6.668, 3.516, 20.582], [10.059, 7.42, 17.304], [3.689, 2.698, 15.585], [-0.133, 10.626, 15.018], [9.73, 6.187, 14.873], [1.571, 5.245, 22.835], [1.772, 6.677, 15.832], [7.042, 5.95, 19.118], [4.429, 5.171, 19.683], [8.689, 0.183, 21.396], [9.382, 9.276, 19.42], [6.034, 7.807, 15.984]]}, "run_times": ["melt and quench of 2 cells with the learned potential PET-MAD, 64 runs (177 atoms): 2,318 to 9,558 s each on 4 vCPUs (AMD EPYC, Intel Xeon).", "r²SCAN relaxation, 124 runs (177 atoms): 171 to 2,116 s each on 16 vCPUs (AMD EPYC, Intel Xeon).", "HSE06 single point, 3 runs (177 atoms): 938 to 993 s each on 16 vCPUs (AMD EPYC)."]}